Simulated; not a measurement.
{"formula": "Pd4CuBi", "space_group": "C2/m", "property": "orbital make-up of the electronic states", "method": {"name": "r²SCAN, with Löwdin's projections of the states", "program": "our DFT code", "known_error": "In our tests on 61 crystals, our DFT code and VASP agreed within 0.05 eV on a centre and 1 point on a share nine times in ten, but another choice of orbitals often changes a share by 10 to 60% of itself, and typically moves a centre by 0.1 eV, or by 0.3 for an early metal's d and 0.7 for a metal's p."}, "notes": ["Our DFT code projects the states on free atoms' orbitals, made orthogonal by Löwdin's method, and our own script averages over energy, so counts and shares are approximate.", "A shell's centre is the mean energy of the middle 80% of its filled states, over all its element's atoms, and its marks are the means around their 10% and 90% points. Its count includes its share of the bonds, so a formally empty shell has one too.", "Energies are from the Fermi level, and states are counted down to −12 eV, or −17 for Bi 6s and Bi 6p. A shell may have gaps between its marks, so its centre is a mean and needn't be a level. Weight in a distant band can pull a mark far out, and the centre too.", "Densities of states are of both spins, and are converged to about 5%, except beside narrow peaks and in dips. Those at the Fermi level are averaged over about 0.1 eV, so beside a steep edge they take in its tail.", "The rest of the states lies in shells that aren't named, such as most elements' outer s, or in no orbital, as between the atoms. Most metals' empty p shells aren't projected on, so their neighbours' counts and shares take in part of that weight.", "These states are calculated without spin–orbit coupling, which would split Bi 6p."], "values": {"filled_shells": {"Pd 4d": {"electrons_per_atom": 9.4, "centre_eV": -2.64, "lower_mark_eV": -4.5, "upper_mark_eV": -0.9}, "Cu 3d": {"electrons_per_atom": 9.8, "centre_eV": -2.31, "lower_mark_eV": -3.7, "upper_mark_eV": -1.3}, "Bi 6s": {"electrons_per_atom": 1.7, "centre_eV": -11.55, "lower_mark_eV": -12.5, "upper_mark_eV": -3.0}, "Bi 6p": {"electrons_per_atom": 3.1, "centre_eV": -4.56, "lower_mark_eV": -6.2, "upper_mark_eV": -1.1}}, "states_at_the_fermi_level_per_eV_per_atom": 0.39, "mean_states_per_eV_per_atom_in_ranges_from_the_fermi_level": {"−1.5 to 0 eV": 1.27, "−0.3 to 0 eV": 0.44, "0 to 0.3 eV": 0.36, "0 to 1.5 eV": 0.33}, "shares_at_the_fermi_level_percent": {"Pd 4d": 51, "Bi 6p": 18, "Cu 3d": 6, "Bi 6s": 4, "the rest": 21}, "states_at_the_fermi_level_per_eV_per_atom_of_its_element": {"Pd 4d": 0.3, "Cu 3d": 0.15, "Bi 6s": 0.086, "Bi 6p": 0.41}}, "structure": {"cell": {"a": 4.789, "b": 8.796, "c": 4.733, "beta": 105.69}, "sites": [["Pd", "4g", 0, 0.3327, 0], ["Pd", "4h", 0, 0.1602, 0.5], ["Cu", "2a", 0, 0, 0], ["Bi", "2d", 0, 0.5, 0.5]], "relaxed_in": "r²SCAN", "starting_structure": "a calculated one from the Alexandria database"}, "ground_state": {"method": "r²SCAN", "program": "our DFT code", "energy_above_hull_meV_per_atom": 56, "magnetic_order": "none"}, "notes_on_the_results": {"notes": ["Within 1.5 eV of the Fermi level the density of states, per eV and atom and averaged over about 0.1 eV, is highest (2.08) at −0.95 eV. Within 1.5 eV of the Fermi level it is lowest (0.29) at +1.10 eV."]}, "run_times": {"this_property": ["Our DFT code, r²SCAN single point with density of states (6 atoms, 648 k-points, 3,840-point k-mesh for the density of states): 49 s on 16 vCPUs (Intel Xeon)."]}}